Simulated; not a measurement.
{"formula": "C20H28CoN4O12", "space_group": "P-1", "property": "electric field gradients and quadrupole couplings", "method": {"name": "r²SCAN+rVV10", "program": "dft", "known_error": "In our tests on 74 crystals, none a known magnet or with a U, 83 quadrupole couplings lay typically 10% from the measured ones, but small ones can be far off, and in four salts with nearly degenerate d orbitals Fe's Mössbauer splittings were mostly 1.6 to 3 times too large."}, "notes": ["The gradients are for atoms at rest. Vzz is the tensor's principal value of largest size. A coupling is the size of eQVzz/h, for the isotope's tabulated quadrupole moment Q (Stone, IAEA, INDC(NDS)-0833, 2021). A site's number counts its element's sites in the structure's order.", "The gradients are those of the magnetic state, whose order, uneven filling of the orbitals or slight distortion can give a site a gradient or an asymmetry that the structure's symmetry forbids. Where it makes a site's atoms differ, the largest is given. An NQR line leaves out the hyperfine field of that order, which would split it.", "Our tests had no ²H, and no ¹⁴N in a molecule. Where water or a CH₃, NH₃ or NH₄ group turns, a measured coupling is an average, and can be far smaller.", "The remaining notes are on the crystal's structure and ground state.", "Without a U, the gap in r²SCAN+rVV10 of a compound with moments on an open d shell can be several times too narrow.", "r²SCAN+rVV10 can choose the wrong magnetic order, or give one to a crystal that really has none."], "caution": "Some of these results are doubtful; see the notes after them.", "structure": {"cell": {"a": 6.444, "b": 9.716, "c": 10.386, "alpha": 104.73, "beta": 101.72, "gamma": 109.04}, "sites": [["N", "2i", 0.0122, 0.7793, 0.922], ["N", "2i", 0.0977, 0.7827, 0.2999], ["H", "2i", 0.0702, 0.8815, 0.3277], ["H", "2i", 0.197, 0.0948, 0.2712], ["H", "2i", 0.256, 0.7863, 0.3463], ["H", "2i", 0.2518, 0.1879, 0.8909], ["H", "2i", 0.3126, 0.4039, 0.5213], ["H", "2i", 0.2719, 0.0286, 0.8351], ["H", "2i", 0.2968, 0.1599, 0.5316], ["H", "2i", 0.3325, 0.5977, 0.2536], ["H", "2i", 0.3393, 0.3369, 0.1734], ["H", "2i", 0.3663, 0.8733, 0.0138], ["H", "2i", 0.3784, 0.0799, 0.6319], ["H", "2i", 0.4032, 0.6196, 0.9486], ["H", "2i", 0.405, 0.6853, 0.6258], ["H", "2i", 0.4129, 0.0768, 0.2288], ["Co", "1a", 0, 0, 0], ["C", "2i", 0.041, 0.4916, 0.8373], ["C", "2i", 0.0519, 0.658, 0.5592], ["C", "2i", 0.0745, 0.3429, 0.7971], ["C", "2i", 0.1062, 0.8265, 0.6251], ["C", "2i", 0.1718, 0.4968, 0.1961], ["C", "2i", 0.1775, 0.3513, 0.1508], ["C", "2i", 0.1765, 0.4468, 0.5123], ["C", "2i", 0.2158, 0.7667, 0.9549], ["C", "2i", 0.228, 0.6036, 0.5709], ["C", "2i", 0.2373, 0.6263, 0.9165], ["O", "2i", 0.0533, 0.1257, 0.3939], ["O", "2i", 0.2491, 0.095, 0.9156], ["O", "2i", 0.2631, 0.3423, 0.8549], ["O", "2i", 0.2561, 0.0707, 0.1924], ["O", "2i", 0.3129, 0.9161, 0.7004], ["O", "2i", 0.4339, 0.161, 0.5931]], "relaxed_in": "r²SCAN+rVV10", "starting_structure": "a measured one from the Crystallography Open Database"}, "values": {"sites": {"N1": {"Vzz_1e21_V_per_m2": -7.37, "asymmetry": 0.28, "isotope": "14N", "quadrupole_coupling_size_MHz": 3.64, "highest_NQR_line_MHz": 2.99}, "N2": {"Vzz_1e21_V_per_m2": -6.26, "asymmetry": 0.35, "isotope": "14N", "quadrupole_coupling_size_MHz": 3.1, "highest_NQR_line_MHz": 2.59}, "H1": {"Vzz_1e21_V_per_m2": 3.49, "asymmetry": 0.15, "isotope": "2H", "quadrupole_coupling_size_MHz": 0.241, "highest_NQR_line_MHz": 0.19}, "H2": {"Vzz_1e21_V_per_m2": 3.46, "asymmetry": 0.14, "isotope": "2H", "quadrupole_coupling_size_MHz": 0.239, "highest_NQR_line_MHz": 0.188}, "H3": {"Vzz_1e21_V_per_m2": 3.0, "asymmetry": 0.18, "isotope": "2H", "quadrupole_coupling_size_MHz": 0.207, "highest_NQR_line_MHz": 0.165}, "H4": {"Vzz_1e21_V_per_m2": 2.82, "asymmetry": 0.12, "isotope": "2H", "quadrupole_coupling_size_MHz": 0.195, "highest_NQR_line_MHz": 0.152}, "H5": {"Vzz_1e21_V_per_m2": 2.87, "asymmetry": 0.05, "isotope": "2H", "quadrupole_coupling_size_MHz": 0.198, "highest_NQR_line_MHz": 0.151}, "H6": {"Vzz_1e21_V_per_m2": 3.13, "asymmetry": 0.11, "isotope": "2H", "quadrupole_coupling_size_MHz": 0.216, "highest_NQR_line_MHz": 0.168}, "H7": {"Vzz_1e21_V_per_m2": 3.64, "asymmetry": 0.13, "isotope": "2H", "quadrupole_coupling_size_MHz": 0.251, "highest_NQR_line_MHz": 0.197}, "H8": {"Vzz_1e21_V_per_m2": 2.65, "asymmetry": 0.08, "isotope": "2H", "quadrupole_coupling_size_MHz": 0.183, "highest_NQR_line_MHz": 0.141}, "H9": {"Vzz_1e21_V_per_m2": 2.83, "asymmetry": 0.06, "isotope": "2H", "quadrupole_coupling_size_MHz": 0.195, "highest_NQR_line_MHz": 0.15}, "H10": {"Vzz_1e21_V_per_m2": 2.85, "asymmetry": 0.06, "isotope": "2H", "quadrupole_coupling_size_MHz": 0.197, "highest_NQR_line_MHz": 0.151}, "H11": {"Vzz_1e21_V_per_m2": 3.78, "asymmetry": 0.14, "isotope": "2H", "quadrupole_coupling_size_MHz": 0.261, "highest_NQR_line_MHz": 0.205}, "H12": {"Vzz_1e21_V_per_m2": 2.83, "asymmetry": 0.03, "isotope": "2H", "quadrupole_coupling_size_MHz": 0.195, "highest_NQR_line_MHz": 0.148}, "H13": {"Vzz_1e21_V_per_m2": 2.89, "asymmetry": 0.05, "isotope": "2H", "quadrupole_coupling_size_MHz": 0.2, "highest_NQR_line_MHz": 0.152}, "H14": {"Vzz_1e21_V_per_m2": 3.35, "asymmetry": 0.14, "isotope": "2H", "quadrupole_coupling_size_MHz": 0.232, "highest_NQR_line_MHz": 0.182}, "Co": {"Vzz_1e21_V_per_m2": -15.4, "asymmetry": 0.6, "Vzz_axis": "at 67° to its shortest bond (to O)", "isotope": "59Co", "quadrupole_coupling_size_MHz": 156, "highest_NQR_line_MHz": 32.2}, "C1": {"Vzz_1e21_V_per_m2": 3.09, "asymmetry": 0.46}, "C2": {"Vzz_1e21_V_per_m2": 2.64, "asymmetry": 0.43}, "C3": {"Vzz_1e21_V_per_m2": 3.57, "asymmetry": 0.3}, "C4": {"Vzz_1e21_V_per_m2": 3.88, "asymmetry": 0.36}, "C5": {"Vzz_1e21_V_per_m2": 3.29, "asymmetry": 0.16}, "C6": {"Vzz_1e21_V_per_m2": 2.94, "asymmetry": 0.81}, "C7": {"Vzz_1e21_V_per_m2": 3.22, "asymmetry": 0.1}, "C8": {"Vzz_1e21_V_per_m2": 3.06, "asymmetry": 0.82}, "C9": {"Vzz_1e21_V_per_m2": 3.27, "asymmetry": 0.08}, "C10": {"Vzz_1e21_V_per_m2": 3.46, "asymmetry": 0.14}, "O1": {"Vzz_1e21_V_per_m2": -13.8, "asymmetry": 0.49, "isotope": "17O", "quadrupole_coupling_size_MHz": 8.53, "highest_NQR_line_MHz": 2.45}, "O2": {"Vzz_1e21_V_per_m2": -12.5, "asymmetry": 0.62, "isotope": "17O", "quadrupole_coupling_size_MHz": 7.71, "highest_NQR_line_MHz": 2.17}, "O3": {"Vzz_1e21_V_per_m2": -14.0, "asymmetry": 0.45, "isotope": "17O", "quadrupole_coupling_size_MHz": 8.66, "highest_NQR_line_MHz": 2.5}, "O4": {"Vzz_1e21_V_per_m2": -14.6, "asymmetry": 0.63, "isotope": "17O", "quadrupole_coupling_size_MHz": 9.06, "highest_NQR_line_MHz": 2.55}, "O5": {"Vzz_1e21_V_per_m2": -12.5, "asymmetry": 0.65, "isotope": "17O", "quadrupole_coupling_size_MHz": 7.71, "highest_NQR_line_MHz": 2.16}, "O6": {"Vzz_1e21_V_per_m2": -14.3, "asymmetry": 0.77, "isotope": "17O", "quadrupole_coupling_size_MHz": 8.86, "highest_NQR_line_MHz": 2.43}}}, "ground_state": {"method": "r²SCAN+rVV10", "program": "dft", "energy_above_hull_meV_per_atom": 133, "magnetic_order": "ferromagnetic", "kind_of_order_is_decided_in_this_method": false}, "notes_on_the_results": {"notes": ["By Löwdin's projections, Co's d orbitals hold 7.24 electrons, and dxy + dx²−y² − (dxz + dyz)/2 − dz² is −0.52, with z along the axis of Vzz. These counts move charge from anions to cations, so they compare only between sites with like neighbours, and to about 0.03 electron. A positive imbalance makes Vzz more positive, but uneven p orbitals, which aren't counted, often outweigh it.", "Where the asymmetry is near 1, Vzz's sign and axis say little.", "The remaining notes are on the crystal's structure and ground state.", "Its volume ends 7% smaller than in the measured structure from which it began. The calculation leaves out thermal and zero-point expansion.", "The magnetic order is undecided, since the lowest states are too close to rank with confidence."]}, "run_times": {"this_property": ["r²SCAN+rVV10 single point with electric field gradients (65 atoms, 96 k-points, spin-polarised): 2.5 min on 16 vCPUs (AMD EPYC).", "r²SCAN+rVV10 single point (65 atoms, 96 k-points, spin-polarised): 2.5 min on 16 vCPUs (AMD EPYC).", "Together these used 82 vCPU-minutes."]}}